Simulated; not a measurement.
{"formula": "Re3As7", "space_group": "Im-3m", "property": "dilute substitutional solute", "of": {"solute": "Cu"}, "method": {"name": "r²SCAN supercell, relaxed in a fixed cell and corrected for its strain", "program": "dft", "known_error": "In pure non-magnetic metals, plain r²SCAN missed 22 measured heats of solution by 0.13 eV on average and up to 0.5, 32 changes of volume by 0.6 Å³ and up to 3.8, with transition metals' the worst, and 18 bindings with a vacancy by 0.07 eV and up to 0.2, and all three heats at saturation were 0.3 to 0.7 eV too high; no compound was checked."}, "notes": ["One atom of Cu took the place of one of As or Re in a supercell of 80 atoms that repeats every 12.4 Å, and the atoms were relaxed in the fixed cell. Each of three unlike sites was calculated.", "An element's sites are numbered in the order in which the structure lists them.", "The values leave out spin–orbit coupling."], "structure": {"cell": {"a": 8.794}, "sites": [["Re", "12e", 0.3407, 0, 0], ["As", "12d", 0.25, 0, 0.5], ["As", "16f", 0.1659, 0.1659, 0.1659]], "relaxed_in": "r²SCAN", "starting_structure": "a measured one from the Crystallography Open Database"}, "values": {"replaces": "As", "site": ["As", "16f", 0.1659, 0.1659, 0.1659], "heat_of_solution_from_its_element_eV": -1.2, "chemical_potential_of_the_replaced_atom_for_that_heat_from_its_element_eV": 0.0, "heat_of_solution_at_saturation_eV": -1.08, "change_of_volume_Å3_per_solute_atom": -8.0}, "ground_state": {"method": "r²SCAN", "program": "dft", "energy_above_hull_meV_per_atom": 29, "magnetic_order": "none"}, "notes_on_the_results": {"notes": ["Its heat of solution on As2 is −1.20 eV, counted from fcc Cu (space group Fm-3m), so dissolving it gives off heat. By these energies the host lies above a mixture of other phases, and so can't grow in equilibrium. The conditions that those would set stand in for its growth, with a chemical potential, counted from the element at 0 K, of 0.00 eV for As. The heat would be −0.95 eV on As1 and 0.71 eV on Re. At saturation the heat on As2 is −1.08 eV, with chemical potentials, counted from the elements at 0 K, of −0.12 eV for Cu and 0.00 eV for As, in equilibrium with elemental As and solid CuAs₁₀ (structure by analogy). That heat depends on how stable solid CuAs₁₀ really is, for which only a predicted structure was used. With little or no cost even then, it may dissolve far beyond the dilute limit, or form a compound that isn't listed. The host lies 29 meV per atom above its competing phases of other formulas, and is taken as level with them for the chemical potentials, which is a convention: setting them by the host and some of those phases could move a heat by many times that much.", "With the Cu on As2, relaxing moves the nearest atoms: 4 As by 0.19 Å inwards on average; 3 Re by 0.13 Å outwards. The Cu ends 0.24 Å off the site, and as nearest neighbours has 4 As at 2.55 to 2.62 Å and 3 Re at 2.64 Å. By the cell's stress and the host's bulk modulus, each atom of Cu would shrink the crystal by 8.0 Å³, or 47% of a mean atom's volume. For the fixed cell's strain, 0.02 eV has been taken off its energy there. The Cu has next to no moment.", "On As1 the Cu would change the volume by −8.4 Å³, and has 4 Re at 2.72 Å and 4 As at 3.02 Å. On Re it would change the volume by −0.1 Å³, and has 8 As at 2.50 to 2.64 Å and 1 Re at 2.83 Å.", "No site between the atoms was calculated. Each cell was relaxed again after the Cu had been pushed 0.3 Å off its place, so that no symmetry could hold it. That gained no more than 0.02 eV. A lower form may still have been missed. Zero-point motion and the entropy of vibrations are left out."]}, "run_times": {"this_property": ["Choice of a supercell: 2 s on 16 vCPUs (AMD EPYC).", "r²SCAN single point, 9 runs: from 11 s (20 atoms, 500 k-points) to 3.7 min (80 atoms, 5×5×5 k-mesh) on 16 vCPUs (Intel Xeon), summing to 13 min.", "r²SCAN relaxation in a fixed cell, 9 runs (80 atoms, 16 k-points): from 56 s (5 steps) to 6.3 min (6 steps) on 16 vCPUs (Intel Xeon), summing to 19 min.", "Together these used 8.5 vCPU-hours.", "Its runs, timed or not, include those on the perfect crystal, but not any shared ones behind its elements' energies and its competing phases."]}}